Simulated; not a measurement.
{"formula": "Ba2SrFe2O6", "space_group": "I4/mmm", "property": "refractive index and optical absorption", "method": {"name": "r²SCAN+U by independent particles, moved to HSE06's gap, without excitons, local fields, phonons or spin–orbit coupling", "program": "dft", "known_error": "We have no test on magnets, and in our tests on 54 other crystals with direct gaps over 1.2 eV, it missed the refractive index measured below the gap by 3% on average."}, "notes": ["In a magnet one shift for all transitions is crude, and those within an ion's own shell, which colour many such crystals, are missing.", "The onsets share the error of HSE06's gap. In our tests on 44 magnetic insulators of 3d metals, HSE06 missed the measured gap, mostly an edge of absorption, by 0.7 eV on average, and was usually too wide.", "The remaining notes are on the crystal's structure and ground state.", "In our tests on oxides, the gap in r²SCAN with a U missed measured ones by 0.5 eV on average, and was about as often too wide as too narrow.", "r²SCAN+U can choose the wrong magnetic order, or give one to a crystal that really has none."], "structure": {"cell": {"a": 3.971, "c": 20.779}, "sites": [["Ba", "4e", 0, 0, 0.1789], ["Sr", "2a", 0, 0, 0], ["Fe", "4e", 0, 0, 0.4026], ["O", "4e", 0, 0, 0.3109], ["O", "8g", 0, 0.5, 0.0803]], "relaxed_in": "r²SCAN+U (U = 2.5 eV on Fe)", "starting_structure": "a calculated one from the Open Quantum Materials Database"}, "values": {"refractive_index_at_long_wavelengths": 2.06, "electronic_permittivity": 4.24, "refractive_index_at_589_nm": 2.13, "refractive_index_at_589_nm_by_polarisation": {"across c": 2.16, "along c": 2.07}, "birefringence_at_long_wavelengths": 0.071, "birefringence_at_589_nm": 0.094, "abbe_number": 19, "onset_of_direct_absorption_at_1_per_μm_eV": 3.86, "onset_above_band_gap_eV": 0.54, "onset_of_direct_absorption_at_10_per_μm_eV": 4.04, "direct_absorption_at_589_nm_per_μm": 0, "efficiency_of_an_ideal_solar_cell_0.5_μm_thick_by_direct_absorption_percent": 0.2}, "ground_state": {"method": "r²SCAN+U", "program": "dft", "energy_above_hull_meV_per_atom": 0, "magnetic_order": "antiferromagnetic"}, "notes_on_the_results": {"notes": ["Every transition is moved up by 1.09 eV, which makes the least direct gap 3.50 eV, as in HSE06. The band gap in HSE06 is 3.33 eV, and without phonons nothing is absorbed between the two.", "The transition across r²SCAN+U's least direct gap is forbidden or nearly so: its Kane energy 2|p|²/m is under 0.01 eV. The first transition at that point whose mean Kane energy is 1 eV or more lies 1.71 eV higher.", "Direct absorption that is under 1 per μm, but can still matter in a thick piece, begins at the least direct gap of 3.50 eV.", "Some polarisation reaches 1 per μm at 3.83 eV, and at 4.10 eV all of them do, a spread of 0.27 eV. By axis, it is first reached at 3.83 eV across c and 4.10 eV along c.", "Up to 10 eV, the mean ε₂, smoothed, has peaks of 5.2 at 5.3 eV, 2.6 at 6.9 eV and 4.7 at 9.4 eV."]}, "run_times": {"this_property": ["HSE06 single point with band energies (22 atoms, 20 k-points, bands at 5 k-points, spin-polarised): 47 s on 16 vCPUs (AMD EPYC).", "r²SCAN+U single point with independent-particle optics, 2 runs (22 atoms, 128 k-points, spin-polarised): 76 s (1 k-point for the optics, 83 empty bands) and 46 min (119 empty bands) on 16 vCPUs (AMD EPYC).", "Together these used 13 vCPU-hours."]}}